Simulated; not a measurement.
{"material": "amorphous SiO₂/largely crystalline HfO₂ with an oxide layer of 75% Gd and 25% B", "family": "dipole layers between amorphous silica and largely crystalline hafnia", "design": {"dopant": "B", "codopant": "Gd", "share": 75}, "added_cations_1e14_per_cm2": {"B": 1.81, "Gd": 5.44}, "method": "Learned potentials made this structure. NEP89 quenched the two films, and PET-MAD relaxed them, and then, with every mass set to 25 u, melted the middle of the stack at 5000 K, held it at 3200 K for 4.5 ps, cooled it to 1400 K in 9 ps and then to 100 K, and relaxed it. r²SCAN in VASP at 420 eV (PAW, Γ point, dipole correction) then relaxed it for up to 12 steps, towards 0.12 eV/Å. Atoms tagged 0 stayed where the potentials put them, and those tagged 2 moved as one body. A threshold shift is the vacuum step of a blank, which is the same stack with a layer of HfO₂, less this stack's. The learned potential is poor for open 4f shells, so it melted Y in place of Gd, and only the DFT relaxation tells the two apart. There Gd is trivalent, with its 4f electrons held in the core, so their levels are left out of the gap. Our DFT code has no PAW file of Eu, Gd or Yb with 4f in the core, so VASP calculated these cells. The undoped ones are our DFT code's.", "check_against_measurements": "This method missed its check: for six elements, differences between mean shifts were 0.32 V off, where 0.25 was allowed and predicting no change gives 0.44. That supports a large change's direction, and not its size. The other quantities are unchecked. No measured shift was compared for B. Measured with Gd alone, in other stacks: about −0.35 V from a cap of unknown dose, though +0.11 V without the gate's silicon overlayer (Caraveo-Frescas et al., Applied Physics Letters, 2012).", "limits": "There is no silicon channel, gate metal or fixed charge, and the layer was put at the interface by hand. The potentials have no explicit long-range electrostatics. PET-MAD's energies favour large dipoles more than r²SCAN's do, so it probably exaggerates differences between layers. The slab's free faces can set its gap. The melt's height is fixed by an assumed volume for each oxide, which the added thickness mostly repeats.", "note": "This is one small glass. Its step scatters from glass to glass by 0.6 to 1.2 V, depending on the layer, so only the mean of many is a prediction. A state's shares are of its weight inside VASP's PAW spheres, and another division would give other shares.", "zero_of_the_shifts": "The blank only adds HfO₂ to HfO₂, which should shift nothing, yet its vacuum step lies 0.26 ± 0.05 V from that of the stack with no layer, for an unknown cause. So the zero of these shifts is unsure by about that much, and those from the blank were mostly more negative than the measured ones.", "threshold_shift_of_all_cells_V": {"mean": -0.361, "standard_error": 0.087, "cells": 128, "mean_from_the_stack_with_no_layer": -0.096}, "r2SCAN": {"vacuum_step_hafnia_less_silica_eV": -1.496, "slab_gap_eV": 3.649, "highest_filled_state_shares": {"O": 0.94, "Si": 0.01, "Hf": 0.02, "Gd": 0.03, "B": 0.0}, "lowest_empty_state_shares": {"O": 0.21, "Si": 0.0, "Hf": 0.77, "Gd": 0.02, "B": 0.0}, "threshold_shift_V": 0.034, "largest_force_left_eV_per_angstrom": 1.434, "dopants": {"B": {"effective_coordination_number": 2.82, "oxygen_bond_angstrom": 1.361, "share_of_its_oxygens_on_Si": 0.33, "share_of_its_oxygens_on_Hf": 0.33}, "Gd": {"effective_coordination_number": 5.93, "oxygen_bond_angstrom": 2.314, "share_of_its_oxygens_on_Si": 0.32, "share_of_its_oxygens_on_Hf": 0.68}}, "Si_O_Si_bridges": 42, "oxygens_on_one_Si": 12, "O_O_bonds": 0}, "structure_from_the_learned_potentials": {"cell_angstrom": [10.5, 10.5, 29.0], "elements": "O Si O O O O O O O O O O O Si Si Si O O Si Si O O O O Si Si O Si Si O Si O Si O O O O Si O Si Si O O O Si O O O O O Si O O O O O O O Si O Si O Si O O Si Si Si Si O O O Hf O O Hf Hf O O O O O O O O O O O O Hf O O O Hf O Hf O O O O O O Hf O Hf O O Hf Hf Hf O O Hf O O O Hf Hf O O O O Hf O Hf Hf O Hf O Hf O Hf O O Hf Hf O O O Hf O O O Hf O Gd O Gd O B O O O O O Gd O Gd O Gd O B O Gd", "tags": "01100111000100001100110111110001100100111000001010010110000111100011001111121122222111212221111211212221112211212222112211212122112221122211121211111111111111111111", "positions_angstrom": [[9.02, 7.674, 5.997], [9.905, 8.284, 11.263], [2.963, 7.3, 10.912], [6.569, 7.898, 8.607], [5.704, 0.952, 7.649], [1.431, 7.035, 13.124], [3.46, 8.639, 13.307], [2.542, 1.527, 9.903], [7.184, 9.766, 6.059], [5.627, 4.313, 5.431], [6.888, 3.154, 7.316], [9.547, 7.531, 12.647], [9.786, 10.264, 5.957], [10.114, 6.482, 6.335], [3.222, 9.884, 6.277], [6.782, 3.162, 5.687], [5.517, 1.622, 15.342], [6.064, 3.956, 14.969], [4.653, 4.762, 6.697], [9.652, 3.538, 5.972], [5.813, 6.14, 10.398], [10.338, 9.837, 11.655], [3.261, 10.345, 7.829], [5.663, 2.676, 9.723], [6.509, 5.559, 11.782], [1.942, 7.814, 9.717], [1.934, 9.433, 9.644], [10.425, 6.335, 13.301], [9.175, 4.836, 8.594], [6.327, 1.685, 5.197], [5.993, 0.391, 6.125], [6.886, 10.12, 9.998], [2.967, 7.257, 12.541], [0.166, 2.249, 5.83], [3.303, 5.57, 6.272], [8.868, 2.868, 12.028], [5.41, 5.811, 7.662], [2.508, 6.942, 6.689], [4.391, 10.416, 10.869], [5.509, 2.667, 11.356], [7.667, 8.897, 9.266], [2.224, 7.022, 8.282], [3.272, 8.268, 6.197], [9.987, 6.098, 7.927], [8.67, 9.215, 6.488], [1.891, 0.118, 5.656], [8.509, 8.268, 10.475], [4.352, 3.371, 7.533], [6.41, 1.347, 11.834], [10.084, 5.055, 5.525], [0.534, 0.724, 6.359], [9.824, 4.323, 9.97], [1.067, 7.062, 5.978], [2.124, 0.189, 12.111], [5.885, 4.063, 11.999], [8.748, 9.251, 8.109], [8.274, 3.358, 5.116], [9.363, 3.619, 7.555], [5.638, 2.512, 8.122], [4.001, 2.284, 11.856], [5.935, 10.324, 11.31], [3.878, 6.286, 13.451], [9.292, 4.295, 11.513], [4.597, 10.316, 5.557], [0.81, 0.624, 7.989], [6.348, 6.304, 8.862], [3.232, 0.981, 11.29], [1.859, 3.954, 16.504], [2.168, 0.381, 8.879], [7.698, 5.417, 8.858], [6.192, 9.311, 12.51], [0.475, 7.488, 10.349], [0.276, 7.547, 18.576], [0.152, 6.129, 20.083], [2.309, 6.758, 18.996], [2.043, 0.789, 23.452], [2.286, 10.485, 19.677], [1.877, 1.209, 18.019], [3.792, 7.188, 23.883], [3.792, 9.995, 23.824], [7.291, 9.996, 23.832], [7.294, 1.938, 23.882], [3.792, 4.745, 23.829], [3.633, 9.87, 18.02], [7.291, 3.584, 20.237], [0.365, 3.376, 16.283], [9.032, 4.792, 21.876], [0.448, 8.919, 20.076], [9.041, 7.513, 22.068], [9.041, 0.791, 23.454], [5.541, 10.04, 21.87], [3.225, 3.18, 16.12], [4.828, 6.023, 18.356], [5.383, 10.144, 19.595], [7.324, 0.24, 19.988], [2.042, 6.04, 23.456], [9.346, 6.183, 17.879], [7.027, 5.971, 16.546], [9.031, 10.04, 21.87], [10.44, 4.963, 12.467], [7.29, 4.747, 23.837], [5.541, 4.791, 21.875], [5.543, 0.79, 23.456], [4.106, 7.388, 16.108], [5.527, 4.69, 19.653], [3.736, 8.873, 20.241], [3.792, 1.936, 23.882], [0.293, 3.376, 22.356], [5.348, 7.996, 13.854], [1.935, 5.007, 19.841], [2.04, 4.787, 21.874], [1.812, 3.913, 18.183], [3.794, 8.625, 22.353], [2.043, 2.261, 22.064], [5.542, 7.512, 22.07], [2.04, 10.036, 21.869], [3.794, 7.852, 18.074], [9.033, 4.959, 19.734], [0.29, 9.995, 23.822], [0.293, 7.188, 23.882], [7.282, 6.082, 19.653], [6.007, 0.586, 17.788], [0.293, 8.624, 22.352], [0.421, 0.958, 20.033], [7.292, 3.381, 22.359], [9.27, 10.253, 19.69], [7.294, 7.189, 23.884], [3.793, 3.376, 22.356], [0.263, 3.599, 20.196], [6.822, 0.199, 15.852], [0.294, 1.936, 23.881], [9.041, 6.042, 23.459], [5.545, 2.263, 22.07], [2.261, 5.449, 16.085], [7.364, 7.204, 18.014], [5.543, 6.041, 23.46], [9.042, 2.264, 22.068], [0.291, 4.746, 23.827], [6.195, 8.924, 15.393], [0.281, 2.338, 18.463], [3.726, 4.049, 20.269], [2.042, 7.51, 22.066], [1.473, 8.255, 17.159], [7.292, 8.63, 22.356], [9.229, 1.016, 18.128], [8.711, 0.888, 12.701], [8.883, 8.633, 18.473], [4.0, 1.645, 17.439], [9.048, 3.66, 18.21], [0.791, 0.192, 12.405], [0.255, 0.99, 13.28], [10.17, 6.14, 14.869], [5.452, 3.399, 18.113], [6.399, 6.545, 13.042], [8.248, 0.371, 14.639], [2.066, 7.376, 15.3], [5.843, 8.425, 18.57], [7.359, 2.19, 18.489], [3.956, 1.096, 19.852], [8.876, 4.654, 16.132], [8.08, 5.358, 11.549], [6.353, 2.765, 15.468], [7.521, 2.561, 16.211], [4.762, 5.123, 16.204]]}, "structure_after_r2SCAN": {"cell_angstrom": [10.5, 10.5, 29.0], "elements": "O Si O O O O O O O O O O O Si Si Si O O Si Si O O O O Si Si O Si Si O Si O Si O O O O Si O Si Si O O O Si O O O O O Si O O O O O O O Si O Si O Si O O Si Si Si Si O O O Hf O O Hf Hf O O O O O O O O O O O O Hf O O O Hf O Hf O O O O O O Hf O Hf O O Hf Hf Hf O O Hf O O O Hf Hf O O O O Hf O Hf Hf O Hf O Hf O Hf O O Hf Hf O O O Hf O O O Hf O Gd O Gd O B O O O O O Gd O Gd O Gd O B O Gd", "tags": "01100111000100001100110111110001100100111000001010010110000111100011001111121122222111212221111211212221112211212222112211212122112221122211121211111111111111111111", "positions_angstrom": [[9.02, 7.674, 5.997], [10.021, 8.156, 11.245], [3.119, 7.412, 10.725], [6.569, 7.898, 8.607], [5.704, 0.952, 7.649], [1.731, 6.41, 12.793], [3.42, 8.274, 13.339], [2.483, 1.533, 9.914], [7.184, 9.766, 6.059], [5.627, 4.313, 5.431], [6.888, 3.154, 7.316], [9.819, 7.327, 12.601], [9.786, 10.264, 5.957], [10.114, 6.482, 6.335], [3.222, 9.884, 6.277], [6.782, 3.162, 5.687], [6.105, 1.445, 14.995], [7.011, 3.729, 14.753], [4.653, 4.762, 6.697], [9.652, 3.538, 5.972], [5.83, 6.158, 10.414], [10.515, 9.669, 11.637], [3.261, 10.345, 7.829], [5.666, 2.66, 9.724], [6.452, 5.546, 11.841], [1.973, 7.84, 9.659], [1.877, 9.448, 9.618], [10.667, 6.073, 13.178], [9.175, 4.836, 8.594], [6.327, 1.685, 5.197], [5.993, 0.391, 6.125], [6.974, 10.094, 10.056], [3.165, 7.024, 12.281], [0.166, 2.249, 5.83], [3.303, 5.57, 6.272], [8.552, 2.782, 11.577], [5.41, 5.811, 7.662], [2.508, 6.942, 6.689], [4.368, 10.452, 10.712], [5.518, 2.639, 11.359], [7.707, 8.849, 9.286], [2.224, 7.022, 8.282], [3.272, 8.268, 6.197], [9.987, 6.098, 7.927], [8.67, 9.215, 6.488], [1.891, 0.118, 5.656], [8.597, 8.255, 10.5], [4.352, 3.371, 7.533], [6.323, 1.263, 11.843], [10.084, 5.055, 5.525], [0.534, 0.724, 6.359], [9.872, 4.418, 9.98], [1.067, 7.062, 5.978], [2.217, 0.139, 12.151], [5.897, 4.016, 12.025], [8.748, 9.251, 8.109], [8.274, 3.358, 5.116], [9.363, 3.619, 7.555], [5.638, 2.512, 8.122], [3.995, 2.286, 11.852], [5.864, 10.271, 11.26], [4.352, 6.113, 12.791], [9.151, 4.221, 11.427], [4.597, 10.316, 5.557], [0.81, 0.624, 7.989], [6.348, 6.304, 8.862], [3.235, 0.997, 11.266], [2.458, 3.706, 16.119], [2.168, 0.381, 8.879], [7.698, 5.417, 8.858], [6.006, 9.168, 12.381], [0.551, 7.384, 10.29], [0.856, 7.28, 18.334], [0.767, 5.848, 19.778], [2.88, 6.465, 18.628], [2.654, 0.542, 23.067], [2.874, 10.227, 19.296], [2.459, 0.923, 17.637], [4.403, 6.941, 23.499], [4.403, 9.748, 23.44], [7.902, 9.75, 23.447], [7.905, 1.691, 23.498], [4.404, 4.498, 23.445], [4.237, 9.591, 17.656], [7.896, 3.358, 19.873], [0.982, 3.074, 15.928], [9.644, 4.545, 21.491], [1.032, 8.679, 19.771], [9.653, 7.266, 21.683], [9.653, 0.544, 23.07], [6.152, 9.793, 21.486], [3.854, 2.995, 15.699], [5.371, 5.774, 17.983], [5.964, 9.863, 19.21], [7.921, -0.01, 19.616], [2.654, 5.793, 23.072], [9.922, 5.948, 17.618], [7.603, 5.776, 16.275], [9.643, 9.794, 21.485], [10.191, 4.63, 12.637], [7.902, 4.501, 23.453], [6.153, 4.545, 21.49], [6.155, 0.543, 23.071], [4.554, 7.138, 15.707], [6.131, 4.466, 19.265], [4.317, 8.603, 19.858], [4.404, 1.689, 23.497], [0.905, 3.129, 21.971], [5.467, 7.836, 13.82], [2.545, 4.712, 19.461], [2.651, 4.54, 21.489], [2.468, 3.615, 17.802], [4.406, 8.379, 21.968], [2.655, 2.014, 21.68], [6.154, 7.266, 21.686], [2.651, 9.789, 21.484], [4.347, 7.593, 17.723], [9.633, 4.705, 19.37], [0.902, 9.748, 23.437], [0.905, 6.941, 23.497], [7.862, 5.837, 19.308], [6.562, 0.311, 17.439], [0.904, 8.378, 21.967], [1.034, 0.719, 19.672], [7.904, 3.134, 21.974], [9.892, 10.018, 19.35], [7.905, 6.942, 23.5], [4.405, 3.13, 21.971], [0.878, 3.348, 19.804], [7.397, -0.031, 15.468], [0.906, 1.69, 23.496], [9.652, 5.795, 23.074], [6.156, 2.016, 21.685], [2.754, 5.225, 15.721], [7.982, 6.998, 17.713], [6.155, 5.794, 23.075], [9.654, 2.018, 21.683], [0.903, 4.499, 23.442], [6.555, 8.774, 15.191], [0.89, 2.078, 18.072], [4.344, 3.804, 19.891], [2.654, 7.263, 21.682], [2.029, 8.117, 16.982], [7.903, 8.383, 21.971], [9.86, 0.753, 17.786], [8.73, 0.726, 12.058], [9.49, 8.396, 18.174], [4.576, 1.413, 17.068], [9.648, 3.405, 17.844], [0.849, 0.228, 12.194], [0.227, 1.252, 12.644], [10.624, 6.09, 14.791], [6.092, 3.212, 17.705], [6.668, 6.429, 13.213], [8.543, -0.052, 13.984], [2.272, 7.188, 15.064], [6.418, 8.139, 18.232], [7.95, 1.896, 18.163], [4.537, 0.822, 19.483], [9.362, 4.362, 15.758], [8.021, 5.347, 11.484], [7.074, 2.46, 15.154], [8.213, 2.062, 15.869], [5.406, 4.882, 15.841]]}, "run_times": ["melt and quench of 2 cells with the learned potential PET-MAD, 64 runs (164 atoms): 2,567 to 9,556 s each on 4 vCPUs (AMD EPYC, Intel Xeon).", "r²SCAN relaxation in VASP, 128 runs (164 atoms): 756 to 5,720 s each on 16 vCPUs (AMD EPYC, Intel Xeon).", "HSE06 single point in VASP, 4 runs (164 atoms): 1,456 to 2,248 s each on 16 vCPUs (AMD EPYC, Intel Xeon)."]}